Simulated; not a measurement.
{"formula": "LiCd2GaS4", "space_group": "I-42m", "property": "band gap", "method": {"name": "HSE06, without phonons or spin–orbit coupling, but for the values that name the coupling", "program": "dft", "known_error": "In our tests on 150 semiconductors to which it gave 1 to 4 eV, HSE06 missed the measured gap by 0.3 eV on average, and was up to about 1 eV too narrow in ionic ones."}, "values": {"band_gap_eV": 3.07, "gap_type": "direct", "valence_top_at": "Γ", "conduction_bottom_at": "Γ", "least_direct_gap_eV": 3.07, "band_gap_with_spin_orbit_eV": 3.05}, "structure": {"cell": {"a": 5.745, "c": 11.006}, "sites": [["Li", "2a", 0, 0, 0], ["Cd", "4d", 0, 0.5, 0.25], ["Ga", "2b", 0, 0, 0.5], ["S", "8i", 0.2366, 0.2366, 0.3874]], "relaxed_in": "r²SCAN", "starting_structure": "a calculated one, made by putting other elements into a structure from the Materials Project or the Crystallography Open Database and relaxing it with the learned potential PET-OMat"}, "ground_state": {"method": "r²SCAN", "program": "dft", "energy_above_hull_meV_per_atom": 6, "band_gap_eV": 2.5, "magnetic_order": "none"}, "notes_on_the_results": {"notes": ["The gap with spin–orbit coupling is HSE06's, less the 0.02 eV that the coupling takes from the gap in r²SCAN on this structure."]}, "run_times": {"this_property": ["HSE06 single point with band energies (8 atoms, 75 k-points, bands at 3 k-points): 22 s on 16 vCPUs (AMD EPYC).", "r²SCAN+SOC single point with band energies (8 atoms, 75 k-points, with a search for the band edges over many further k-points): 59 s on 16 vCPUs (Intel Xeon).", "Together these used 22 vCPU-minutes.", "Of these, the runs added for a study of the band edges with spin–orbit coupling (methods run: r²SCAN+SOC) used 16 vCPU-minutes.", "A calculation may also rest on runs that weren't added for it."]}}